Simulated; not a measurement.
{"formula": "Pt2Si", "space_group": "P-62m", "property": "optical response and colour of a metal", "method": {"name": "r²SCAN", "program": "dft", "known_error": "In our tests on 21 metals, its reflectance near 633 nm missed the measured one by 4 percentage points in the median, but by 19 to 28 in copper, TiN and AuAl₂, and in an earlier test by 38 in VN."}, "notes": ["The spectrum is that of independent particles, without local fields or spin–orbit coupling. The free electrons' damping isn't calculated, but taken as 0.1 eV. The transitions between bands are smeared by 0.1 eV, and their lifetimes, which would smooth peaks and dips, are left out.", "A reflectance is a flat surface's at normal incidence, and the colour is that of its mirror reflection in daylight. They and ε are means over polarisations. The film is free-standing and has that mean ε, and the sunlight is AM1.5G. The sphere is far smaller than the wavelength, and a value for a range is a mean over photon energy.", "The lowest plasmon is taken as the first energy at which ε₁ rises through zero with an ε₂ under 2, or under 5 if that zero is sharp. The strongest peak of energy loss can lie far higher. Over 8 eV ε₁ often grazes zero, so the plasmon can be many eV wide, and another zero could have counted. Its energy hasn't been tested against measurement.", "The remaining notes are on the crystal's structure and ground state.", "A real form can lie above another if it is made at high pressure or temperature. DFT can also misrank two forms, as r²SCAN puts rutile above anatase, and hcp Co above bcc."], "values": {"unscreened_plasma_energy_of_free_electrons_eV": 3.97, "least_unscreened_plasma_energy_over_polarisations_eV": 3.66, "polarisation_of_plasmon_and_onset": "along c", "lowest_plasmon_eV": 15.87, "interband_onset_eV": null, "reflectance_percent": {"450 nm": 55, "550 nm": 59, "633 nm": 55, "650 nm": 54}, "permittivity_at_633_nm": {"ε1": 15, "ε2": 29}, "interband_ε2": {"0.5 eV": 17, "0.75 eV": 9.3, "1 eV": 4.5, "1.25 eV": 15, "1.5 eV": 26, "2 eV": 30, "3 eV": 14, "5 eV": 9.0}, "colour_CIELAB": {"L*": 81, "a*": -2, "b*": 3, "C*": 4}, "sunlight_absorbed_by_an_opaque_piece_percent": 47, "daylight_through_a_10_nm_film_percent": 15, "width_of_hyperbolic_range_eV": 0.11, "absorption_of_a_small_sphere_in_water_um2_per_um3": {"400 to 700 nm": 12, "700 to 1350 nm": 3.3}, "mean_interband_ε2_from_800_to_2500_nm": 14}, "structure": {"cell": {"a": 6.474, "c": 3.612}, "sites": [["Pt", "3f", 0.3813, 0, 0], ["Pt", "3g", 0.7238, 0, 0.5], ["Si", "1a", 0, 0, 0], ["Si", "2d", "1/3", "2/3", 0.5]], "relaxed_in": "r²SCAN", "starting_structure": "a calculated one from the Materials Project"}, "ground_state": {"method": "r²SCAN", "program": "dft", "energy_above_hull_meV_per_atom": 122, "magnetic_order": "none"}, "notes_on_the_results": {"notes": ["The free electrons' plasma energy is 3.97 eV (3.7 across c and 4.5 along c). The plasmon is given for light polarised along c, where the crystal conducts best. That polarisation's ε₁ first rises through zero at 1.05 eV, but with an ε₂ of 10 that is too damped to count as a plasmon. The lowest zero that is sharp, or has little loss, is the plasmon at 15.87 eV.", "Up to 8 eV, the mean ε₂ of the transitions between bands has local peaks of 21 at 0.6 eV and 32 at 2.1 eV. For light polarised along c, the ε₂ of the transitions between bands is already over 1 at 0.3 eV, the lowest energy that is looked at, so no onset is given. A clear window, in which it stays under 1 just above the plasmon, is looked for only where the plasmon lies under 5 eV.", "Between 0.5 and 5 eV, a small sphere of it in water absorbs with its most prominent peak at 0.69 eV, where its cross-section for each volume is 6.3 μm² per μm³ and ε is −1.7 + 7.9i for the polarisation that absorbs most. By 5 eV that cross-section has risen further, to 40. The sphere's plasmon needs ε₁ near −3.5 and a small ε₂.", "From 0.78 eV to 0.89 eV the crystal is hyperbolic: ε₁ is negative for one polarisation and positive for another, and in both larger in size than ε₂. The loss matters least at 0.80 eV, where ε is 6.9 + 4.9i across c and −25 + 21i along c. Its lower end is set by the positive ε₁, where ε is 4.6 + 5.6i across c. Its upper end is set by the negative ε₁, where ε is −13 + 14i along c.", "The remaining notes are on the crystal's structure and ground state.", "The crystal lies 122 meV per atom above another structure of this formula, a measured one (COD 1539010) in space group I4/mmm."]}, "run_times": {"this_property": ["r²SCAN single point with independent-particle optics (9 atoms, 588 k-points, 71 empty bands): 65 min on 4 vCPUs (Intel Xeon)."]}}